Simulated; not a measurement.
{"formula": "Sr3Ga4Sn2", "space_group": "C2/m", "property": "optical response and colour of a metal", "method": {"name": "r²SCAN", "program": "dft", "known_error": "In our tests on 21 metals, its reflectance near 633 nm missed the measured one by 4 percentage points in the median, but by 19 to 28 in copper, TiN and AuAl₂, and in an earlier test by 38 in VN."}, "notes": ["The spectrum is that of independent particles, without local fields or spin–orbit coupling. The free electrons' damping isn't calculated, but taken as 0.1 eV. The transitions between bands are smeared by 0.1 eV, and their lifetimes, which would smooth peaks and dips, are left out.", "A reflectance is a flat surface's at normal incidence, and the colour is that of its mirror reflection in daylight. They and ε are means over polarisations. The film is free-standing and has that mean ε, and the sunlight is AM1.5G. The sphere is far smaller than the wavelength, and a value for a range is a mean over photon energy. The dip is the lowest clear local minimum from 390 to 750 nm, and its place is only rough.", "The lowest plasmon is taken as the first energy at which ε₁ rises through zero with an ε₂ under 2, or under 5 if that zero is sharp. The strongest peak of energy loss can lie far higher. Over 8 eV ε₁ often grazes zero, so the plasmon can be many eV wide, and another zero could have counted. Its energy hasn't been tested against measurement."], "values": {"unscreened_plasma_energy_of_free_electrons_eV": 2.78, "least_unscreened_plasma_energy_over_polarisations_eV": 2.42, "polarisation_of_plasmon_and_onset": "in the direction in which the crystal conducts best", "lowest_plasmon_eV": 11.86, "interband_onset_eV": null, "reflectance_percent": {"450 nm": 43, "550 nm": 50, "633 nm": 48, "650 nm": 47}, "permittivity_at_633_nm": {"ε1": 12, "ε2": 24}, "dip_in_reflectance": {"wavelength_nm": 450, "reflectance_percent": 43}, "interband_ε2": {"0.5 eV": 12, "0.75 eV": 10, "1 eV": 14, "1.25 eV": 13, "1.5 eV": 12, "2 eV": 24, "3 eV": 15, "5 eV": 5.8}, "colour_CIELAB": {"L*": 75, "a*": -2, "b*": 5, "C*": 5}, "sunlight_absorbed_by_an_opaque_piece_percent": 55, "daylight_through_a_10_nm_film_percent": 21, "width_of_hyperbolic_range_eV": 0.0, "absorption_of_a_small_sphere_in_water_um2_per_um3": {"400 to 700 nm": 12, "700 to 1350 nm": 5.8}, "mean_interband_ε2_from_800_to_2500_nm": 12}, "structure": {"cell": {"a": 12.466, "b": 4.453, "c": 9.048, "beta": 96.97}, "sites": [["Sr", "2a", 0, 0, 0], ["Sr", "4i", 0.3328, 0, 0.3304], ["Ga", "4i", 0.0327, 0, 0.3772], ["Ga", "4i", 0.2607, 0, 0.9432], ["Sn", "4i", 0.382, 0, 0.7178]], "relaxed_in": "r²SCAN", "starting_structure": "a calculated one from the Alexandria database"}, "ground_state": {"method": "r²SCAN", "program": "dft", "energy_above_hull_meV_per_atom": 8, "magnetic_order": "none"}, "notes_on_the_results": {"notes": ["The free electrons' plasma energy is 2.78 eV (3.0 along b, 2.9 at 29° from c and 2.4 at 22° from a). The plasmon is given for light polarised in the direction in which the crystal conducts best. That polarisation's ε₁ first rises through zero at 0.63 eV, but with an ε₂ of 15 that is too damped to count as a plasmon. The lowest zero that is sharp, or has little loss, is the plasmon at 11.86 eV.", "Up to 8 eV, the mean ε₂ of the transitions between bands has a local peak of 24 at 2.0 eV. For light polarised in the direction in which the crystal conducts best, the ε₂ of the transitions between bands is already over 1 at 0.3 eV, the lowest energy that is looked at, so no onset is given. A clear window, in which it stays under 1 just above the plasmon, is looked for only where the plasmon lies under 5 eV.", "At 633 nm, by axis, ε is 4.9 + 7.8i at 37° from a, 16 + 32i at 30° from c and 17 + 31i along b. Depending on the polarisation, the reflectance runs from 31 to 57%, a contrast of 26 points.", "Between 0.5 and 5 eV, a small sphere of it in water absorbs with its most prominent peak at 1.28 eV, where its cross-section for each volume is 7.1 μm² per μm³ and ε is 1.0 + 6.9i for the polarisation that absorbs most. By 5 eV that cross-section has risen further, to 90. The sphere's plasmon needs ε₁ near −3.5 and a small ε₂.", "From 2.20 eV to 4.91 eV, ε₁ is negative for one polarisation and positive for another, and that is the widest of several such stretches. But to count as hyperbolic it has to be larger in size than ε₂ in both, and no such range is 0.05 eV wide. Within that stretch it comes nearest at 3.71 eV, where ε is −6.9 + 12i along b and 5.3 + 8.8i at 41° from a."]}, "run_times": {"this_property": ["r²SCAN single point with independent-particle optics (9 atoms, 240 k-points, 140 bands, k·p interpolation between the k-points): 2.7 min on 4 vCPUs (AMD EPYC)."]}}